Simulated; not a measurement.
{"formula": "InAlMoO6", "space_group": "P4_2nm", "property": "relaxed structure and formation energy", "method": {"name": "r²SCAN", "program": "dft", "known_error": "On oxides and halides in our tests, it missed measured formation enthalpies by 0.07 eV per atom and volumes by 1% on average. Its competing phases and elements may have used any of our builds. Put on one zero, their energies agreed within 0.13 meV per atom in nine of ten, but about one magnetic run in fifty ended in another state."}, "notes": ["A learned potential took the relaxation's first steps, and DFT finished it. No distortion of lower symmetry was looked for, except any that an order of spins or orbitals brings, so the crystal may be unstable against one.", "The hull is built from a list of measured and predicted phases of these elements, in the same method. Most of those were relaxed by a learned potential and then loosely by DFT, which in a few left the potential's cell as it was.", "In our tests the cohesive energies of 22 transition metals missed by 0.4 eV per atom on average, and a compound carries its elements' errors in proportion.", "A label such as O1 counts that element's sites, in the structure's order.", "Our list of phases has no other structure of this formula, so none was compared.", "The gap in r²SCAN is typically 20 to 30% too narrow, by our tests."], "structure": {"cell": {"a": 4.645, "c": 9.054}, "sites": [["In", "2a", 0, 0, 0], ["Al", "2a", 0, 0, 0.33], ["Mo", "2a", 0, 0, 0.6676], ["O", "4c", 0.1791, 0.1791, 0.4946], ["O", "4c", 0.2074, 0.2074, 0.1806], ["O", "4c", 0.2108, 0.2108, 0.8076]], "relaxed_in": "r²SCAN", "before_relaxation": {"source": "a calculated one from the Alexandria database", "space_group": "P4_2nm", "cell": {"a": 4.709, "c": 9.178}, "sites": [["In", "2a", 0, 0, 0], ["Al", "2a", 0, 0, 0.3297], ["Mo", "2a", 0, 0, 0.6672], ["O", "4c", 0.1785, 0.1785, 0.4943], ["O", "4c", 0.2059, 0.2059, 0.1808], ["O", "4c", 0.2109, 0.2109, 0.8092]]}}, "values": {"formation_energy_eV_per_atom": -2.293, "energy_above_hull_meV_per_atom": 84, "cohesive_energy_eV_per_atom": 5.48, "band_gap_eV": 1.53, "gap_is_direct": true, "least_direct_gap_eV": 1.53, "density_g_per_cm3": 5.67, "volume_Å3_per_atom": 10.85, "magnetic_order": "none", "dimensions_of_bonding": 3, "is_polar": true, "nearest_neighbours_Å": {"Mo–O": 1.88, "Al–O": 1.9, "In–O": 2.11}, "neighbours": {"In": "6 O (2 at 2.11, 2 at 2.13 and 2 at 2.23 Å) [InO₆ octahedron, angles 77 to 102°]", "Al": "6 O (2 at 1.90, 2 at 1.91 and 2 at 1.92 Å) [AlO₆ octahedron, angles 77 to 97°]", "Mo": "6 O (2 at 1.88, 2 at 1.93 and 2 at 1.96 Å) [MoO₆ octahedron, angles 74 to 96°]", "O1": "1 Al at 1.90 Å, 1 Mo at 1.96 Å and 1 In at 2.11 Å", "O2": "1 Al at 1.92 Å, 1 Mo at 1.93 Å and 1 In at 2.13 Å", "O3": "1 Mo at 1.88 Å, 1 Al at 1.91 Å (Mo–O–Al 144°) and 1 In at 2.23 Å"}, "shortest_distances_of_other_pairs_Å": {"In–Al": 2.99, "In–Mo": 3.01, "Al–Mo": 3.06}, "lowest_mixture_of_other_formulas": [{"formula": "In2Mo3O12", "space_group": "P2_1/c", "share_of_atoms": 0.63, "formation_energy_eV_per_atom": -2.044, "structure_is_from": "the Materials Project"}, {"formula": "Al2O3", "space_group": "R-3c", "share_of_atoms": 0.278, "formation_energy_eV_per_atom": -3.308, "structure_is_from": "the Materials Project"}, {"formula": "In2O3", "space_group": "Ia-3", "share_of_atoms": 0.093, "formation_energy_eV_per_atom": -1.851, "structure_is_from": "the Materials Project"}], "energy_above_that_mixture_meV_per_atom": 84}, "notes_on_the_results": {"notes": ["Through its 6 O, In shares edges with 1 Al and 1 Mo, and corners with 4 Al and 4 Mo. Through its 6 O, Al shares edges with 1 In and 1 Mo, and corners with 4 In and 4 Mo. Through its 6 O, Mo shares edges with 1 In and 1 Al, and corners with 4 In and 4 Al.", "The formation energy is relative to tetragonal In, fcc Al, bcc Mo and O₂ molecules.", "No moments survive from a start with parallel spins.", "The band gap is direct, at Γ."]}, "run_times": {"relaxation_and_ground_state": ["The learned potential PET-MAD, first guess at the structure, which DFT may not use (18 atoms): 10 s on 4 vCPUs (AMD EPYC).", "r²SCAN single point, 2 runs (18 atoms): 16 s (192 k-points) and 20 s (75 k-points, spin-polarised) on 4 vCPUs (AMD EPYC).", "r²SCAN relaxation (18 atoms, 75 k-points, 6 steps): 17 s on 4 vCPUs (AMD EPYC).", "r²SCAN single point with band energies (18 atoms, 75 k-points, bands at 58 k-points): 9 s on 16 vCPUs (AMD EPYC).", "r²SCAN single point with band energies (18 atoms, 75 k-points, bands at 3 k-points): 9 s on 4 vCPUs (AMD EPYC).", "Together these used 7.2 vCPU-minutes."]}}